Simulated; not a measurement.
{"formula": "Cs2Hg3S4", "space_group": "Ibam", "property": "formation and cohesive energy", "units": {"formation energy": "eV per atom", "cohesive energy": "eV per atom"}, "notes": ["The measured volume is a single paper's, mostly at room temperature, and other papers' can differ from it by 1 or 2%.", "These energies are for 0 K, without zero-point motion, and without spin–orbit coupling unless their method names it.", "The starting structure is a measured one from the Crystallography Open Database, with 18 atoms in the primitive cell.", "A method without structure_from relaxed the crystal itself. Its time sums all of its runs on this crystal, with any search of magnetic orders. A method with structure_from starts from that ground state, whose runs its time leaves out, and so does one with relaxed_again_from, which then relaxes the crystal by its own method. Runs on elements and free atoms, which many crystals share, are mostly left out too. Machines differ, so like runs' times can differ severalfold. K-points are counted before symmetry."], "calculated": {"the local density approximation": [{"method": "LDA", "program": "our DFT code", "notes": ["Its PAW files were made for PBE, and in tests two programs' LDA formation energies typically differed by 0.01 eV per atom, and by 0.02 in oxides."], "values": {"formation energy": -0.652}, "volume_above_measured_percent": -6.7, "vCPU_hours": 0.12, "longest_run": "Our DFT code, LDA single point (18 atoms, 96 k-points): 22 s on 4 vCPUs (AMD EPYC)"}], "GGAs": [{"method": "BLYP", "program": "our DFT code", "values": {"formation energy": -0.5}, "volume_above_measured_percent": 18.9, "vCPU_hours": 0.14, "longest_run": "Our DFT code, BLYP relaxation (18 atoms, 24 k-points, 6 steps): 25 s on 4 vCPUs (AMD EPYC)"}, {"method": "PBE", "program": "VASP 6.6.1", "values": {"formation energy": -0.591}, "volume_above_measured_percent": 7.7, "notes_on_the_results": {"notes": ["Its formation energy is from bcc Cs (space group Im-3m), simple cubic Hg (space group Pm-3m, not its usual form) and orthorhombic S₈ (space group Fddd)."]}}, {"method": "PBE", "program": "our DFT code", "values": {"formation energy": -0.592}, "volume_above_measured_percent": 7.6, "vCPU_hours": 0.15, "longest_run": "Our DFT code, PBE single point (18 atoms, 24 k-points, spin-polarised): 31 s on 4 vCPUs (AMD EPYC)"}, {"method": "PBEsol", "program": "our DFT code", "values": {"formation energy": -0.626}, "volume_above_measured_percent": -1.6, "vCPU_hours": 0.12, "longest_run": "Our DFT code, PBEsol relaxation (18 atoms, 24 k-points, 6 steps): 21 s on 4 vCPUs (AMD EPYC)"}, {"method": "PBEsol", "program": "VASP 6.6.1", "values": {"formation energy": -0.623}, "volume_above_measured_percent": -1.5}, {"method": "revPBE", "program": "our DFT code", "values": {"formation energy": -0.492}, "volume_above_measured_percent": 16.3, "vCPU_hours": 0.18, "longest_run": "Our DFT code, revPBE single point (18 atoms, 24 k-points, spin-polarised): 37 s on 4 vCPUs (AMD EPYC)"}, {"method": "RPBE", "program": "our DFT code", "values": {"formation energy": -0.469}, "volume_above_measured_percent": 20.1, "vCPU_hours": 0.16, "longest_run": "Our DFT code, RPBE relaxation (18 atoms, 24 k-points, 7 steps): 27 s on 4 vCPUs (AMD EPYC)"}], "GGAs with dispersion forces": [{"method": "BEEF-vdW", "program": "VASP 6.6.1", "values": {"formation energy": -0.547}, "volume_above_measured_percent": 11.2, "notes_on_the_results": {"notes": ["Its formation energy is from bcc Cs (space group Im-3m), fcc Hg (space group Fm-3m, not its usual form; BEEF-vdW hardly binds mercury, so this is a much expanded insulator, and not the metal) and orthorhombic S₈ (space group Fddd)."]}}, {"method": "optB86b-vdW", "program": "VASP 6.6.1", "values": {"formation energy": -0.657}, "volume_above_measured_percent": 0.2}, {"method": "optB88-vdW", "program": "VASP 6.6.1", "values": {"formation energy": -0.666}, "volume_above_measured_percent": 2.5}, {"method": "PBE+D3", "program": "our DFT code", "values": {"formation energy": -0.636}, "volume_above_measured_percent": 0.7, "vCPU_hours": 0.16, "longest_run": "Our DFT code, PBE+D3 single point (18 atoms, 24 k-points, spin-polarised): 33 s on 4 vCPUs (AMD EPYC)"}, {"method": "rev-vdW-DF2", "program": "VASP 6.6.1", "values": {"formation energy": -0.643}, "volume_above_measured_percent": 1.0}, {"method": "revPBE+D3", "program": "our DFT code", "values": {"formation energy": -0.627}, "volume_above_measured_percent": 1.2, "vCPU_hours": 0.17, "longest_run": "Our DFT code, revPBE+D3 single point (18 atoms, 24 k-points, spin-polarised): 21 s on 4 vCPUs (AMD EPYC)"}, {"method": "rVV10", "program": "VASP 6.6.1", "values": {"formation energy": -0.63}, "volume_above_measured_percent": 3.1}, {"method": "vdW-DF-cx", "program": "VASP 6.6.1", "values": {"formation energy": -0.652}, "volume_above_measured_percent": -1.3}, {"method": "vdW-DF2", "program": "VASP 6.6.1", "values": {"formation energy": -0.576}, "volume_above_measured_percent": 13.9}, {"method": "vdW-DF3-opt2", "program": "VASP 6.6.1", "values": {"formation energy": -0.647}, "volume_above_measured_percent": -0.1}], "meta-GGAs": [{"method": "LAK", "program": "VASP 6.6.1", "values": {"formation energy": -0.641}, "volume_above_measured_percent": 7.4}, {"method": "MS2", "program": "VASP 6.6.1", "values": {"formation energy": -0.647}, "volume_above_measured_percent": 2.4}, {"method": "revTPSS", "program": "VASP 6.6.1", "notes": ["In our tests this functional took one or more elements, which it isn't run on, to energies that seem too low by over 0.1 eV per atom. A compound could do the same."], "values": {"formation energy": -0.619}, "volume_above_measured_percent": 2.4}, {"method": "r²SCAN", "program": "our DFT code", "values": {"formation energy": -0.734, "cohesive energy": 2.35}, "volume_above_measured_percent": 3.2, "vCPU_hours": 0.15, "longest_run": "Our DFT code, r²SCAN single point (18 atoms, 80 k-points): 25 s on 4 vCPUs (AMD EPYC)"}, {"method": "r²SCAN", "program": "VASP 6.6.1", "values": {"formation energy": -0.736, "cohesive energy": 2.34}, "volume_above_measured_percent": 3.2}, {"method": "r²SCAN", "program": "ABINIT 10.8.3", "values": {"formation energy": -0.724}, "volume_above_measured_percent": 3.7}, {"method": "r²SCAN+D3", "program": "our DFT code", "values": {"formation energy": -0.748}, "volume_above_measured_percent": 0.3, "vCPU_hours": 0.18, "longest_run": "Our DFT code, r²SCAN+D3 single point (18 atoms, 24 k-points, spin-polarised): 41 s on 4 vCPUs (AMD EPYC)"}, {"method": "r²SCAN+D4", "program": "our DFT code", "values": {"formation energy": -0.733}, "volume_above_measured_percent": 1.3, "vCPU_hours": 0.17, "longest_run": "Our DFT code, r²SCAN+D4 single point (18 atoms, 24 k-points, spin-polarised): 50 s on 4 vCPUs (AMD EPYC)"}, {"method": "r²SCAN+rVV10", "program": "our DFT code", "values": {"formation energy": -0.75, "cohesive energy": 2.54}, "volume_above_measured_percent": -0.5, "vCPU_hours": 0.25, "longest_run": "Our DFT code, r²SCAN+rVV10 single point (18 atoms, 24 k-points, spin-polarised): 19 s on 4 vCPUs (AMD EPYC)"}, {"method": "r²SCAN-L", "program": "VASP 6.6.1", "notes": ["In our tests this functional took one or more elements, which it isn't run on, to energies that seem too low by over 0.1 eV per atom. A compound could do the same."], "values": {"formation energy": -0.692}, "volume_above_measured_percent": 3.1}, {"method": "SCAN", "program": "VASP 6.6.1", "values": {"formation energy": -0.718}, "volume_above_measured_percent": 2.3}, {"method": "r²SCAN+rVV10, corrected for spin–orbit coupling", "program": "our DFT code", "structure_from": "r²SCAN+rVV10", "spin_orbit_shift_from": {"formation energy": "r²SCAN+rVV10+SOC in our DFT code"}, "values": {"formation energy": -0.759}, "vCPU_hours": 0.11, "longest_run": "Our DFT code, r²SCAN+rVV10+SOC single point with band energies (18 atoms, 16 k-points, bands at 11 k-points): 25 s on 16 vCPUs (Intel Xeon)"}, {"method": "r²SCAN, corrected for spin–orbit coupling", "program": "our DFT code", "structure_from": "r²SCAN", "spin_orbit_shift_from": {"formation energy": "r²SCAN+SOC in our DFT code"}, "values": {"formation energy": -0.744}, "vCPU_hours": 0.062, "longest_run": "Our DFT code, r²SCAN+SOC single point with band energies (18 atoms, 16 k-points, bands at 11 k-points): 14 s on 16 vCPUs (AMD EPYC)"}], "hybrid functionals": [{"method": "B3LYP", "program": "our DFT code", "values": {"formation energy": -0.624}, "volume_above_measured_percent": 13.4, "vCPU_hours": 1.0, "longest_run": "Our DFT code, B3LYP relaxation (18 atoms, 12 k-points, 5 steps): 92 s on 16 vCPUs (Intel Xeon)"}, {"method": "HSE06", "program": "our DFT code", "values": {"formation energy": -0.685}, "volume_above_measured_percent": 4.9, "vCPU_hours": 0.88, "longest_run": "Our DFT code, HSE06 relaxation (18 atoms, 12 k-points, 5 steps): 46 s on 16 vCPUs (AMD EPYC)"}, {"method": "HSE06", "program": "VASP 6.6.1", "values": {"formation energy": -0.683}, "volume_above_measured_percent": 3.9}, {"method": "HSE06+D3", "program": "our DFT code", "values": {"formation energy": -0.751}, "volume_above_measured_percent": -3.2, "vCPU_hours": 0.62, "longest_run": "Our DFT code, HSE06+D3 relaxation (18 atoms, 12 k-points, 5 steps): 41 s on 16 vCPUs (AMD EPYC)"}, {"method": "HSEsol", "program": "our DFT code", "values": {"formation energy": -0.707}, "volume_above_measured_percent": -1.3, "vCPU_hours": 1.8, "longest_run": "Our DFT code, HSEsol relaxation (18 atoms, 12 k-points, 6 steps): 4.6 min on 16 vCPUs (AMD EPYC)"}, {"method": "PBE0", "program": "our DFT code", "values": {"formation energy": -0.699}, "volume_above_measured_percent": 4.5, "vCPU_hours": 1.1, "longest_run": "Our DFT code, PBE0 relaxation (18 atoms, 12 k-points, 5 steps): 2.1 min on 16 vCPUs (AMD EPYC)"}, {"method": "r²SCAN0", "program": "our DFT code", "values": {"formation energy": -0.789}, "volume_above_measured_percent": 2.1, "vCPU_hours": 1.1, "longest_run": "Our DFT code, r²SCAN0 relaxation (18 atoms, 12 k-points, 4 steps): 2.0 min on 16 vCPUs (AMD EPYC)"}, {"method": "r²SCANh", "program": "our DFT code", "values": {"formation energy": -0.754}, "volume_above_measured_percent": 2.8, "vCPU_hours": 0.68, "longest_run": "Our DFT code, r²SCANh relaxation (18 atoms, 12 k-points, 4 steps): 69 s on 16 vCPUs (Intel Xeon)"}, {"method": "HSE06, corrected for spin–orbit coupling", "program": "our DFT code", "structure_from": "HSE06", "spin_orbit_shift_from": {"formation energy": "r²SCAN+SOC in our DFT code"}, "values": {"formation energy": -0.696}, "vCPU_hours": 1.3, "longest_run": "Our DFT code, HSE06+SOC single point with band energies (18 atoms, 16 k-points, bands at 1 k-point): 4.4 min on 16 vCPUs (AMD EPYC)"}]}, "without_a_value": [{"methods": ["AM05 in VASP"], "why": "It ran, and gave no value of this that we count. Its report says: Elemental S couldn't be calculated in AM05, so there is no formation energy."}, {"methods": ["OFR2 in VASP"], "why": "Our set-up doesn't run it."}], "notes_on_the_results": {"notes_on_several_methods": [{"methods": ["RPBE", "vdW-DF2", "LAK", "r²SCAN-L"], "note": "Its formation energy is from bcc Cs (space group Im-3m), fcc Hg (space group Fm-3m, not its usual form) and orthorhombic S₈ (space group Fddd)."}]}}